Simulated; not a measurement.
{"layers_of": "C6H6", "formula": "C6H6", "series": "Only the coverage changes.", "abbreviations": {"C6H6": "benzene, C6H6"}, "face": "Ru(10-11)", "about": "Part of a network of reactions for the thermal atomic layer deposition of Ru on itself. The slab was cut from the crystal at rev-vdW-DF2's lattice (a = 2.711, c = 4.276 Å), and is 6.5 Å thick, with its lowest 50% of atoms held. In rev-vdW-DF2 its surface energy is 10% above that of the lowest face that was tried, (0001). In rev-vdW-DF2's tests of this slab with Cl, CO and an adatom, a finer k-mesh than the energies' moved an energy of adsorption by up to 0.02 eV (1.0%), a wider cell (where the site was the same) by 0.008 eV (0.4%), and more held layers by 0.09 eV (4.8%), where the percentages are of those energies' mean size.", "method": "Plane-wave PAW DFT in our DFT code. rev-vdW-DF2 made the structures and vibrations, from starts that learned potentials proposed, and r²SCAN+rVV10, optB88-vdW and RPBE are single points on those structures. optB88-vdW is close kin to rev-vdW-DF2, so their agreement shows little. RPBE has no dispersion, so it binds large fragments too weakly, to the slab and to each other. A star marks what is adsorbed. Energies are electronic, with no zero-point energy unless they say so. PET-MAD ran with D3 dispersion. The slab is Ru56, with its lowest 28 atoms held, in a cell of 0.93 nm² by 22.5 Å, with a dipole correction. Its k-mesh is 2×2 shifted for structures and 3×3 for energies, which are extrapolated from a Gaussian smearing of 0.2 eV. Each energy had a search for lower electronic states. rev-vdW-DF2's also tested for a magnet, and the other methods have spin only where it found one. Each layer is the lowest that was found with every copy whole and touching the slab, and with no atom of the slab over about 1.8 Å from its site. It has to repeat with the cell, so an order that doesn't fit is missed. Copies may not come within bonding distance, of about 1.25 single bonds, except by metal, Si or B atoms, or as bare P. Nothing here tests a layer against breaking up, or against a compound of the film. The cell holds only a few copies, and some counts can't pack evenly in it. So where the binding jumps, and by how much, depends on the cell as well as on the ligand. ", "known_errors": ["Against 9 binding energies of H, O and small molecules on Ru, Rh and Ir, derived from measurements, the mean absolute error was 0.33 eV (29% of the mean size) in rev-vdW-DF2, 0.49 (43%) in r²SCAN+rVV10, 0.33 (29%) in optB88-vdW and 0.29 (25%) in RPBE. In rev-vdW-DF2, all of them were too strong. RPBE's error is mostly that of NH₃ and two alkanes, which it binds too weakly or not at all. In rev-vdW-DF2, 7 differences between them of over 0.2 eV (0.61 on average) were 25% off, and 100% had the right sign. So rev-vdW-DF2 missed our pass mark (0.2 eV and 25%, with differences under 50% off and 85% right in sign). Trends between faces are barely tested. No measured case had a halogen, a precursor or a large ligand, or was on Mo or a compound.", "Against the 7 densest layers seen in vacuum on Ru and Rh, the mean absolute error was 0.10 of a layer (17% of the mean size) in rev-vdW-DF2, 0.14 (23%) in r²SCAN+rVV10, 0.10 (17%) in optB88-vdW and 0.08 (14%) in RPBE. Ours end where one more molecule binds by under 30 kT, partly at assumed temperatures, and Cl's and Br's were 56% and 31% too dense in rev-vdW-DF2, though slow sticking may limit the measured ones. Against 2 measured falls of binding with coverage on Ru, the mean absolute error was 0.18 eV (41% of the mean size) in rev-vdW-DF2, 0.15 (34%) in r²SCAN+rVV10, 0.18 (40%) in optB88-vdW and 0.07 (16%) in RPBE. So rev-vdW-DF2 met our pass mark (20% in the layers, and 0.2 eV and 50% in the falls). No measured case was of a large ligand, or on Mo or a compound.", "For 42 random fragments and faces, a search twice as long from another seed differed by 0.010 eV a copy on average over 216 counts (4% of their mean change with coverage), and 0.24 at worst, where no atom of the slab had moved by over 0.8 Å. Where one had, it was 0.037 eV a copy on average over 69 counts (11% of their mean change with coverage), and 0.23 at worst.", "In 54 random cases with no spin in the narrower cells, VASP's r²SCAN+rVV10 gave the changes in a copy's mean energy with coverage within 0.011 eV of this program's on average (2.4% of their mean size), and 0.05 eV at worst."], "search": "At each count the learned potential PET-MAD began 64 to 96 relaxations, of ordered and random arrangements and of changes to the lowest. Another learned potential also ranked the lowest, with short anneals. DFT relaxed up to 5 of each count, and a lower one may exist.", "reaction": "C6H6(g) → C6H6*", "how_to_read": "A further copy's energy is the mean for those added since the row before. Structures have z from the clean slab's highest atom, and leave out H. Distances between copies leave out H.", "clean_face_in_rev-vdW-DF2": {"sides_Å": [[9.76, 0.0], [-4.88, 9.49]], "repeats_of_its_smallest_cell": 7, "work_function_eV": 5.2, "highest_atoms_Å": "Ru 1.23 8.14 -2.28; Ru 1.23 5.43 -2.28; Ru 6.10 6.79 -2.28; Ru 1.23 2.72 -2.28; Ru 6.10 4.07 -2.28; Ru 1.23 0.01 -2.28; Ru 6.10 1.36 -2.28; Ru 3.48 6.78 -1.94; Ru 3.48 4.07 -1.94; Ru -1.40 5.43 -1.94; Ru 3.48 1.36 -1.94; Ru -1.40 2.72 -1.94; Ru -1.40 8.14 -1.94; Ru 8.35 0.00 -1.94; Ru 0.13 6.78 -0.28; Ru 0.13 4.07 -0.28; Ru 5.01 5.43 -0.28; Ru 0.13 1.36 -0.29; Ru 5.01 2.72 -0.28; Ru 5.01 8.14 -0.29; Ru 5.01 0.01 -0.28; Ru 2.35 8.14 0.00; Ru 2.35 5.43 0.00; Ru -2.53 6.78 0.00; Ru 2.35 2.72 0.00; Ru 7.22 4.07 0.00; Ru 2.35 0.01 0.00; Ru 7.22 1.36 0.00"}, "layers": [{"copies": 1, "per_nm²": 1.1, "each_further_copy_eV": {"rev-vdW-DF2": -2.67, "r²SCAN+rVV10": -3.08, "optB88-vdW": -2.39, "RPBE": -0.83, "range": "2.25 eV, 100% of their mean size (0.69 eV without RPBE)", "signs": "agree"}, "in_rev-vdW-DF2": {"copies_by_their_bonds": {"C to 1 Ru (×4); C to 2 Ru (×2)": 1}, "bonds_to_the_slab_Å": {"C–Ru": "2.16 to 2.44"}, "mean_bader_charge_e": -0.53, "work_function_eV": 4.23, "largest_move_of_a_slab_atom_Å": 0.14, "structure_Å": "C -0.88 6.17 1.66; C 0.37 6.88 1.90; C 1.61 6.15 2.14; C 1.62 4.72 2.14; C 0.37 3.98 1.90; C -0.87 4.69 1.66"}}, {"copies": 2, "per_nm²": 2.2, "each_further_copy_eV": {"rev-vdW-DF2": -1.98, "r²SCAN+rVV10": -2.26, "optB88-vdW": -1.84, "RPBE": 0.03, "range": "2.29 eV, 150% of their mean size (0.42 eV without RPBE)", "signs": "too near zero to tell"}, "mean_of_all_copies_eV": {"rev-vdW-DF2": -2.32, "r²SCAN+rVV10": -2.67, "optB88-vdW": -2.11, "RPBE": -0.4}, "in_rev-vdW-DF2": {"copies_by_their_bonds": {"C to 1 Ru (×5); C to 2 Ru": 2}, "bonds_to_the_slab_Å": {"C–Ru": "2.14 to 2.52"}, "to_the_nearest_other_copy_Å": "3.33", "mean_bader_charge_e": -0.55, "work_function_eV": 3.78, "largest_move_of_a_slab_atom_Å": 0.12, "structure_Å": "C 2.61 7.21 2.17; C 3.13 5.85 2.07; C 4.58 5.67 1.93; C 5.44 6.82 1.79; C 4.91 8.16 1.85; C 3.47 8.33 2.06; C 2.63 1.33 2.12; C 3.47 2.51 2.01; C 4.92 2.36 1.86; C 5.48 1.02 1.81; C 4.64 -0.14 1.93; C 3.20 0.00 2.08"}}, {"copies": 3, "per_nm²": 3.2, "each_further_copy_eV": {"rev-vdW-DF2": -0.97, "r²SCAN+rVV10": -1.38, "optB88-vdW": -0.73, "RPBE": 1.51, "range": "2.89 eV, 252% of their mean size (0.65 eV without RPBE)", "signs": "differ, but only by RPBE's"}, "mean_of_all_copies_eV": {"rev-vdW-DF2": -1.87, "r²SCAN+rVV10": -2.24, "optB88-vdW": -1.65, "RPBE": 0.24}, "in_rev-vdW-DF2": {"copies_by_their_bonds": {"C to 1 Ru (×6)": 2, "C to 1 Ru (×5); C to 2 Ru": 1}, "bonds_to_the_slab_Å": {"C–Ru": "2.14 to 2.46"}, "to_the_nearest_other_copy_Å": "3.06 to 3.20", "mean_bader_charge_e": -0.57, "work_function_eV": 3.55, "largest_move_of_a_slab_atom_Å": 0.16, "structure_Å": "C -3.18 5.72 2.01; C -4.61 5.91 1.85; C -5.10 7.28 1.87; C -4.20 8.39 1.93; C -2.77 8.14 2.01; C -2.29 6.80 2.24; C -0.12 4.31 1.85; C 0.29 2.94 1.84; C 1.67 2.60 2.10; C 2.62 3.66 2.20; C 2.22 5.05 2.20; C 0.86 5.37 1.94; C 6.95 1.83 2.11; C 5.54 2.12 1.90; C 4.67 0.96 1.86; C 5.16 -0.38 1.91; C 6.58 -0.68 2.04; C 7.44 0.49 2.14"}}], "denser_layers": "With 4 copies PET-MAD's relaxations left no such layer: a copy rose out of contact with the slab (17 starts); two copies came within bonding distance (15 starts). DFT didn't try that count. So the last row is where the search ended, and a real layer may saturate before or after it.", "whether_the_methods_agree_on_further_copies": {"margin_eV": 0.05, "on_each_member's_sign": {"agree": 1, "disagree": 1, "too_close_to_tell": 1}, "on_each_pair's_order": {"agree": 3, "disagree": 0}}, "run_times": ["a search for a fragment's layers with the learned potential PET-MAD (116 atoms): 1,239 s on 16 vCPUs (AMD EPYC).", "anneals by molecular dynamics, and relaxations with a learned potential, and not DFT, 3 runs (68 to 92 atoms): 94 to 203 s each on one shared H100.", "relaxations with a learned potential, and not DFT, 3 runs (68 to 92 atoms): 2 s each on one shared H100.", "rev-vdW-DF2 relaxation of a slab in our DFT code, 15 runs (56 to 92 atoms): 27 to 606 s each on 16 vCPUs (AMD EPYC, Intel Xeon).", "rev-vdW-DF2 single point on a slab in our DFT code, with a search for lower electronic states, 5 runs (56 to 92 atoms): 19 to 344 s each on 16 vCPUs (AMD EPYC, Intel Xeon).", "r²SCAN+rVV10 single point on a slab in our DFT code, with a search for lower electronic states, 4 runs (56 to 92 atoms): 128 to 296 s each on 16 vCPUs (AMD EPYC, Intel Xeon).", "optB88-vdW single point on a slab in our DFT code, with a search for lower electronic states, 4 runs (56 to 92 atoms): 44 to 110 s each on 16 vCPUs (AMD EPYC, Intel Xeon).", "RPBE single point on a slab in our DFT code, with a search for lower electronic states, 4 runs (56 to 92 atoms): 31 to 65 s each on 16 vCPUs (AMD EPYC, Intel Xeon)."]}